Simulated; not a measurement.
{"formula": "Zr2CrNiIr2Al2", "space_group": "P-4m2", "property": "relaxed structure and formation energy", "method": {"name": "r²SCAN", "program": "dft", "known_error": "On magnetic metals in our tests, it missed measured formation enthalpies by 0.08 eV per atom and volumes by 2% on average. Its competing phases and elements may have used any of our builds. Put on one zero, their energies agreed within 0.13 meV per atom in nine of ten, but about one magnetic run in fifty ended in another state."}, "notes": ["A learned potential took the relaxation's first steps, and DFT finished it. No distortion of lower symmetry was looked for, except any that an order of spins or orbitals brings, so the crystal may be unstable against one.", "The values with spin–orbit coupling rest on a further run, with no atom moved and the spins started along c. All the others leave it out.", "The hull is built from a list of measured and predicted phases of these elements, in the same method. Most of those were relaxed by a learned potential and then loosely by DFT, which in a few left the potential's cell as it was.", "In our tests the cohesive energies of 22 transition metals missed by 0.4 eV per atom on average, and a compound carries its elements' errors in proportion.", "The states at the Fermi level are averaged over about 0.1 eV.", "A label such as Ir1 counts that element's sites, in the structure's order.", "Our list of phases has no other structure of this formula, so none was compared.", "r²SCAN puts the magnetic metals Cr, Fe and Co too low in energy beside many of their compounds, so one that has been made can seem unstable, most of all where that element is among its competing phases. In our tests, the formation energies of CoSb, Co₂P, Zr₂Co, HfCo₂, FeGe, FeSi and Cr₃Si lay about 0.1 to 0.2 eV per atom above measured ones, but those of Pt's alloys with Cr or Fe (CrPt₃, FePt, FePt₃ and Fe₃Pt) lay about as far below.", "r²SCAN can give a metal moments that are too large, or that the real one lacks, and can choose the wrong order."], "structure": {"cell": {"a": 4.316, "c": 6.685}, "sites": [["Zr", "2g", 0, 0.5, 0.2558], ["Cr", "1a", 0, 0, 0], ["Ni", "1c", 0.5, 0.5, 0.5], ["Ir", "1b", 0.5, 0.5, 0], ["Ir", "1d", 0, 0, 0.5], ["Al", "2g", 0, 0.5, 0.7415]], "relaxed_in": "r²SCAN", "before_relaxation": {"source": "a calculated one from the Open Quantum Materials Database", "space_group": "P-4m2", "cell": {"a": 4.449, "c": 6.284}, "sites": [["Zr", "2g", 0, 0.5, 0.2529], ["Cr", "1a", 0, 0, 0], ["Ni", "1c", 0.5, 0.5, 0.5], ["Ir", "1b", 0.5, 0.5, 0], ["Ir", "1d", 0, 0, 0.5], ["Al", "2g", 0, 0.5, 0.7473]]}}, "values": {"formation_energy_eV_per_atom": -0.739, "energy_above_hull_meV_per_atom": 62, "cohesive_energy_eV_per_atom": 5.86, "band_gap_eV": 0.0, "states_at_fermi_level_per_eV_per_atom": 0.2, "unenhanced_sommerfeld_coefficient_mJ_per_K2_per_mol_of_atoms": 0.47, "density_g_per_cm3": 9.75, "volume_Å3_per_atom": 15.57, "magnetic_order": "ferrimagnetic", "kind_of_order_is_decided_in_this_method": true, "net_moment_μB_per_formula_unit": 2.03, "formation_energy_with_spin_orbit_eV_per_atom": -0.733, "band_gap_with_spin_orbit_eV": 0.0, "states_at_fermi_level_with_spin_orbit_per_eV_per_atom": 0.2, "dimensions_of_bonding": 3, "is_polar": false, "nearest_neighbours_Å": {"Ir–Al": 2.7, "Ni–Al": 2.7, "Zr–Ir": 2.71, "Zr–Ni": 2.71, "Zr–Cr": 2.75}, "neighbours": {"Zr": "2 Ni at 2.71 Å, 4 Ir (2 at 2.71 and 2 at 2.75 Å), 2 Cr at 2.75 Å and 5 Al (4 at 3.05 and 1 at 3.25 Å)", "Cr": "4 Zr at 2.75 Å, 4 Al at 2.76 Å and 4 Ir at 3.05 Å", "Ni": "4 Al at 2.70 Å, 4 Zr at 2.71 Å and 4 Ir at 3.05 Å", "Ir1": "4 Zr at 2.75 Å, 4 Al at 2.76 Å and 4 Cr at 3.05 Å", "Ir2": "4 Al at 2.70 Å, 4 Zr at 2.71 Å and 4 Ni at 3.05 Å", "Al": "2 Ni at 2.70 Å, 4 Ir (2 at 2.70 and 2 at 2.76 Å), 2 Cr at 2.76 Å and 5 Zr (4 at 3.05 and 1 at 3.25 Å)"}, "lowest_mixture_of_other_formulas": [{"formula": "ZrIrAl", "space_group": "Pnma", "share_of_atoms": 0.59, "formation_energy_eV_per_atom": -1.024, "structure_is_from": "Alexandria"}, {"formula": "ZrNi3", "space_group": "P6_3/mmc", "share_of_atoms": 0.134, "formation_energy_eV_per_atom": -0.441, "structure_is_from": "the Materials Project"}, {"formula": "Cr", "share_of_atoms": 0.125}, {"formula": "ZrIr5Al4", "space_group": "P4/mmm", "share_of_atoms": 0.107, "formation_energy_eV_per_atom": -1.04, "structure_is_from": "Alexandria"}, {"formula": "Zr6Ni16Al7", "space_group": "Fm-3m", "share_of_atoms": 0.044, "formation_energy_eV_per_atom": -0.616, "structure_is_from": "Alexandria"}], "energy_above_that_mixture_meV_per_atom": 62}, "notes_on_the_results": {"notes": ["The formation energy is relative to ω-Zr (lower in r²SCAN than its usual form), antiferromagnetic bcc Cr, ferromagnetic fcc Ni, fcc Ir and fcc Al.", "Its electrons could fill whole bands, but these overlap the next by at least 1.35 eV."]}, "run_times": {"relaxation_and_ground_state": ["The learned potential PET-OMat, first guess at the structure, which DFT may not use (8 atoms): 11 s on 4 vCPUs (AMD EPYC).", "r²SCAN single point, 2 runs (8 atoms, spin-polarised): 61 s (256 k-points, light settings) and 2.5 min (72 k-points) on 4 vCPUs (Intel Xeon).", "r²SCAN relaxation, 6 runs (spin-polarised): from 6 s (8 atoms, 294 k-points, 2 steps) to 82 s (32 atoms, 84 k-points, 5 steps) on 16 vCPUs, summing to 2.9 min.", "r²SCAN single point, 5 runs (spin-polarised): from 13 s (8 atoms, 256 k-points, light settings) to 82 s (16 atoms, 128 k-points, light settings) on 4 vCPUs (Intel Xeon), summing to 4.0 min.", "r²SCAN single point, 5 runs (spin-polarised): from 15 s (16 atoms, 128 k-points, light settings) to 2.3 min (32 atoms, 160 k-points) on 16 vCPUs, summing to 4.8 min.", "r²SCAN single point with band energies, 2 runs (8 atoms, 640 k-points, spin-polarised): 19 s (bands at 52 k-points) and 27 s (bands at 179 k-points) on 16 vCPUs (Intel Xeon).", "r²SCAN single point with band energies (8 atoms, 640 k-points, bands at 28 k-points, spin-polarised): 58 s on 4 vCPUs (Intel Xeon).", "r²SCAN single point with density of states (8 atoms, 245 k-points, 1,960-point k-mesh for the density of states, spin-polarised): 8 s on 16 vCPUs (AMD EPYC).", "r²SCAN+SOC single point with density of states (8 atoms, 245 k-points, 1,960-point k-mesh for the density of states): 27 s on 16 vCPUs (AMD EPYC).", "Together these used 3.0 vCPU-hours."]}}